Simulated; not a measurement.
{"formula": "Ru2Ge3", "space_group": "P-4c2", "property": "relaxed structure and ground state", "method": {"name": "r²SCAN-L", "program": "VASP 6.6.1", "in_general": "The crystal is relaxed with density functional theory in VASP, a plane-wave PAW code, using r²SCAN-L, a meta-GGA functional that takes the density's Laplacian in place of the orbitals' kinetic energy, with spin. DFT starts from a learned potential's guess (PET-MAD or PET-OMat) where that lies near the starting structure, and from the starting structure too where the guess goes far. A few collinear magnetic orders are tried wherever a moment survives, and the relaxation keeps the starting symmetry unless such an order lowers it. All this is at 0 K, for perfectly ordered crystals, without zero-point energy, spin–orbit coupling, a Hubbard U or long-range dispersion forces. VASP gives the energies, forces and stresses, and our own optimiser moves the atoms and the cell, with the stress corrected for the finite cutoff. With moments it converges badly in VASP at these settings. In our tests on 16 small magnets a tenth of its runs failed, and only four crystals had a result after four or more hours on 16 CPUs. Four elements that it doesn't take here converged in it to energies that seem too low by over 0.1 eV per atom, and a compound could do the same.", "caveats": ["In our tests this functional took one or more elements, which it isn't run on, to energies that seem too low by over 0.1 eV per atom. A compound could do the same."]}, "values": {"volume_Å3_per_atom": 15.51, "density_g_per_cm3": 8.99, "formation_energy_eV_per_atom": -0.271, "band_gap_eV": 0.45, "least_direct_gap_eV": 0.45, "magnetic_order": "none"}, "structure": {"cell": {"a": 5.764, "c": 9.339}, "sites": [["Ru", "2a", 0, 0, 0.25], ["Ru", "2d", 0.5, 0.5, 0], ["Ru", "4i", 0, 0.5, 0.1228], ["Ge", "4e", 0.3266, 0.3266, 0.25], ["Ge", "8j", 0.1518, 0.2822, 0.9144]], "relaxed_in": "r²SCAN-L", "starting_structure": "a calculated one from the Materials Project", "before_relaxation": {"space_group": "P-4c2", "cell": {"a": 5.739, "c": 9.28}, "sites": [["Ru", "2a", 0, 0, 0.25], ["Ru", "2d", 0.5, 0.5, 0], ["Ru", "4i", 0, 0.5, 0.1235], ["Ge", "4e", 0.3267, 0.3267, 0.25], ["Ge", "8j", 0.1515, 0.2824, 0.9144]]}}, "notes_on_the_results": {"notes": ["Relaxed Ru₂Ge₃: space group P-4c2, 20 atoms in the primitive cell, 15.51 Å³ per atom, 8.99 g/cm³", "Neighbours: Ru1 has 6 Ge (4 at 2.40 and 2 at 2.66 Å) and 4 Ru at 3.12 Å. Ru2 has 8 Ge (4 at 2.50 and 4 at 2.73 Å) and 4 Ru at 3.10 Å. Ru3 has 8 Ge (6 at 2.44 to 2.61 and 2 at 3.12 Å) and 4 Ru (2 at 3.10 and 2 at 3.12 Å). Ge1 has 5 Ru (2 at 2.44, 1 at 2.66 and 2 at 2.73 Å) and 3 Ge (1 at 2.83 and 2 at 2.91 Å). Ge2 has 5 Ru (4 at 2.40 to 2.61 and 1 at 3.12 Å) and 4 Ge (1 at 2.91 and 3 at 3.06 Å).", "Formation energy: −0.271 eV per atom, from hcp Ru (space group P6_3/mmc) and Ge (space group Fd-3m).", "Magnetism: no moments survive from a start with parallel spins.", "Band gap (r²SCAN-L): 0.45 eV, direct, at Γ."]}, "run_times": {"this_calculation": ["VASP, r²SCAN-L single point (20 atoms, 16 k-points, spin-polarised, light settings): 11 min on 4 vCPUs (AMD EPYC).", "VASP, r²SCAN-L single point (20 atoms, 64 k-points): 5.3 min on 16 vCPUs (Intel Xeon).", "The learned potential PET-OMat, finite-difference Hessian to precondition DFT's relaxation (20 atoms): 8 s on 4 vCPUs (Intel Xeon).", "VASP, r²SCAN-L relaxation (20 atoms, 36 k-points, 4 steps): 9.3 min on 16 vCPUs (Intel Xeon).", "VASP, r²SCAN-L single point with band energies (20 atoms, 64 k-points, bands at 75 k-points): 18 min on 16 vCPUs (AMD EPYC).", "Together these used 9.3 vCPU-hours."]}}